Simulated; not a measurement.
{"step": "CHCHCCHCHC* → CCHCHCCHC* + H*", "face": "Co(0001)", "about": "Part of a network of reactions for the thermal atomic layer deposition of Co on itself. The slab was cut from the crystal at rev-vdW-DF2's lattice (a = 2.478, c = 4.003 Å), and is 6.0 Å thick, with its lowest 50% of atoms held. It's a magnet in rev-vdW-DF2, with up to 1.7 μB on an atom, and the learned potentials that proposed its structures take no spin. In rev-vdW-DF2's tests of this slab with Cl, CO and an adatom, a finer k-mesh than the energies' moved an energy of adsorption by up to 0.02 eV (1.2%), a wider cell (where the site was the same) by 0.01 eV (0.7%), and more held layers by 0.02 eV (0.9%), where the percentages are of those energies' mean size. r²SCAN+rVV10 makes the clean slab a stronger magnet than rev-vdW-DF2 does (1.80 μB an atom against 1.67), and can stand apart on it: counted from CH₄ and H₂, it puts a C atom 0.67 eV higher, against at most 0.13 on the pure metals without spin.", "method": "Plane-wave PAW DFT in our DFT code. rev-vdW-DF2 made the structures and vibrations, from starts that learned potentials proposed, and r²SCAN+rVV10, optB88-vdW and RPBE are single points on those structures. optB88-vdW is close kin to rev-vdW-DF2, so their agreement shows little, and RPBE has no dispersion, so it binds large fragments too weakly. A star marks what is adsorbed. Each fragment is alone in its cell on a clean face, where a film that grows is crowded and rough. Energies are electronic, with no zero-point energy unless they say so. The slab is Co64, with its lowest 32 atoms held, in a cell of 0.85 nm² by 22.5 Å, with a dipole correction. Its k-mesh is 2×2 shifted for structures and 3×3 shifted for energies, which are extrapolated from a Gaussian smearing of 0.2 eV. Each energy had a search for lower electronic states. rev-vdW-DF2's also tested for a magnet, and the other methods have spin only where it found one. Wavenumbers are with the slab held still, so by the reduced mass the stretch of a bond to one of its atoms is too low, by up to about half where that atom is much the lighter. Reactants and products are each at their lowest found, and apart, from runs that aren't among those timed here. Atoms count as bonded within 1.22 times the sum of their covalent radii plus 0.1 Å, and hollows of different stacking aren't told apart.", "search": "The learned potential PET-MAD began 18 scans and 40 guesses with the bonds half made, and refined the lowest, which it also tried at 24 other places. Another learned potential climbed from 32 copies of the lowest tops. DFT tried 2 of the lowest paths, and a lower one may exist. Moves between sites and conformers are taken to be faster than the step. One calculator jumped between all these structures, which is the likely cause of any warning on its trajectory's energy.", "known_errors": ["Against 15 barriers of small molecules on Ru, Rh, Ir and NiAl, derived from measurements (three are those of functionals that match molecular beams, one of them RPBE), the mean absolute error was 0.41 eV (46% of the mean size) in rev-vdW-DF2, 0.50 (55%) in r²SCAN+rVV10, 0.35 (39%) in optB88-vdW and 0.16 (18%) in RPBE. On average rev-vdW-DF2 put the 7 from the gas 0.56 eV (77%) too low, the 5 splittings on the surface 0.29 eV (31%) too low and the 3 recombinations 0.28 eV (22%) too high. In rev-vdW-DF2, 29 differences between them of over 0.2 eV (0.87 on average) were 58% off, and 86% had the right sign. So rev-vdW-DF2 missed our pass mark (0.2 eV and 25%, with differences under 50% off and 85% right in sign). RPBE met it. Trends between faces are barely tested. No measured case had a halogen, a precursor or a large ligand, or was on Mo or a silicide.", "A random 162 steps were searched again on PET-MAD alone, about three times as hard and from another seed. In rev-vdW-DF2 its top was over 0.1 eV lower (about 14% of a typical barrier) in 24, and that much higher in 11. Only 10 of the lower ones were converged saddles that lead to the products, and those were at most 0.5 eV lower.", "As a test of the program alone, VASP made r²SCAN+rVV10 single points on the same structures for 1099 steps of smaller fragments without spin. Its barriers differed from our DFT code's by a mean 0.004 eV (0.6% of their mean size), and by at most 0.03."], "outcome": "The top is a saddle that was converged on DFT's forces, with a negative curvature along its mode. DFT relaxations from its two sides gave the structures before and after it. Those could stop at 0.05 eV/Å, so either may be a shelf and no true minimum.", "top_above_the_reactants_eV": {"rev-vdW-DF2": 0.48, "r²SCAN+rVV10": 0.76, "optB88-vdW": 0.53, "RPBE": 0.6, "range": "0.28 eV, 47% of their mean size (0.28 eV without RPBE)"}, "reaction_energy_eV": {"rev-vdW-DF2": -0.01, "r²SCAN+rVV10": 0.18, "optB88-vdW": 0.02, "RPBE": 0.08, "range": "0.19 eV, of values near zero (0.19 eV without RPBE)", "signs": "too near zero to tell"}, "rates": {"about": "By transition-state theory, at kT/h over the highest in free energy of the top and the two sides, with no tunnelling, diffusion or count of equivalent paths. Where two fragments meet, a constant is per site, and is to be multiplied by both coverages. The adsorbate's atoms vibrate harmonically on a rigid slab, with imaginary modes and those under 50 cm⁻¹ raised to that, which understates the entropy of what is loosely bound.", "°C": [200, 300, 400], "forward": {"rev-vdW-DF2_zero_point_change_to_the_top_eV": -0.12, "rev-vdW-DF2_prefactor_over_the_top_at_300_°C_per_s": "9.1e+12", "log10_rate_constant_per_s": {"rev-vdW-DF2": [9.0, 9.8, 10.3], "r²SCAN+rVV10": [6.1, 7.3, 8.2], "optB88-vdW": [8.5, 9.4, 9.9], "RPBE": [7.8, 8.8, 9.5], "range": [2.9, 2.5, 2.1], "range_without_RPBE": [2.9, 2.5, 2.1]}}, "backward": {"rev-vdW-DF2_zero_point_change_to_the_top_eV": -0.03, "rev-vdW-DF2_prefactor_over_the_top_at_300_°C_per_s": "1.3e+13", "log10_rate_constant_per_s": {"rev-vdW-DF2": [8.1, 9.0, 9.7], "r²SCAN+rVV10": [7.2, 8.3, 9.0], "optB88-vdW": [8.0, 8.9, 9.6], "RPBE": [7.8, 8.8, 9.5], "range": [0.9, 0.7, 0.7], "range_without_RPBE": [0.9, 0.7, 0.7]}}}, "in_rev-vdW-DF2": {"apart": {"CHCHCCHCHC*": "C to 3 Co (×3); C to 1 Co (×3)", "CCHCHCCHC*": "C to 3 Co (×3); C to 1 Co (×3)", "H*": "H to 3 Co"}, "along_the_path": {"before": {"eV_against_the_top_on_the_structures_mesh": -0.48, "parting_C9–H10_Å": 1.13, "bonded": "C to 3 Co (×3); C to 1 Co (×3)"}, "top": {"eV_against_the_top_on_the_structures_mesh": 0.0, "parting_C9–H10_Å": 1.68, "bonded": "C to 3 Co (×3); C to 1 Co (×3); H to 1 Co"}, "after": {"eV_against_the_top_on_the_structures_mesh": -0.52, "parting_C9–H10_Å": 2.88, "bonded": "C to 3 Co (×3); C to 1 Co (×3); H to 3 Co"}}, "at_the_top": {"bonds_to_the_slab_Å": {"C1–Co(s)": [1.82, 1.89, 1.9], "C2–Co(s)": [2.14], "C4–Co(s)": [2.14], "C6–Co(s)": [1.93, 2.11, 2.21], "C7–Co(s)": [2.07], "C9–Co(s)": [1.82, 1.88, 1.94], "H10–Co(s)": [1.52]}, "own_bonds_Å": {"C1–C2": 1.43, "C2–C4": 1.45, "C4–C6": 1.45, "C6–C7": 1.44, "C7–C9": 1.42}, "bader_charge_e": -1.4, "bader_charges_e": {"C1": -0.51, "C2": -0.08, "C4": -0.11, "C6": -0.28, "C7": -0.07, "C9": -0.46}, "work_function_eV": {"clean": 5.21, "with_it": 4.46}, "d_band_centre_of_the_bonded_atoms_when_clean_eV": -1.39, "moment_of_the_cell_μB": {"clean": 106.89, "with_it": 101.11}, "largest_move_of_a_slab_atom_Å": 0.14, "wavenumbers_cm-1": "738i 208 218 264 302 333 354 401 413 462 485 518 544 596 714 744 805 829 990 1049 1113 1136 1201 1291 1300 1346 1836 3003 3023 3054", "structure_Å": "C1 0.00 0.00 1.20; C2 0.54 1.02 2.04; H3 -0.05 1.66 2.70; C4 1.98 0.93 2.14; H5 2.53 1.48 2.92; C6 2.47 -0.29 1.55; C7 3.58 -1.08 2.00; H8 4.23 -0.78 2.84; C9 3.83 -2.22 1.18; H10 5.29 -2.93 1.59; Co(s) -1.20 -0.77 0.07; Co(s) 0.09 1.45 -0.01; Co(s) 1.31 -0.84 0.11; Co(s) 2.55 1.41 0.14; Co(s) 3.84 -0.69 -0.01; Co(s) 5.09 -2.94 0.09; Co(s) 2.54 -2.96 0.03"}}, "doubts": ["Some of these results are doubtful; see the notes after them."], "notes_on_the_results": {"doubts": ["CHCHCCHCHC* changes the cell's moment by -4.6 μB in rev-vdW-DF2, but by -1.8 in r²SCAN+rVV10, so their magnetic states may differ.", "CCHCHCCHC* changes the cell's moment by -5.5 μB in rev-vdW-DF2, but by -2.5 in r²SCAN+rVV10, so their magnetic states may differ.", "The top changes the cell's moment by -5.8 μB in rev-vdW-DF2, but by -2.6 in r²SCAN+rVV10, so their magnetic states may differ."]}, "run_times": ["a search for a fragment's poses with the learned potential PET-MAD (74 atoms): 670 s on 16 vCPUs (Intel Xeon).", "a search for a step's saddles with the learned potential PET-MAD (74 atoms): 566 s on 16 vCPUs (Intel Xeon).", "rev-vdW-DF2 search for a saddle and its ends in our DFT code, with the learned potential PET-MAD choosing the steps (74 atoms): 778 s on 16 vCPUs (AMD EPYC).", "rev-vdW-DF2 relaxation of a slab in our DFT code (64 atoms): 82 s on 16 vCPUs (Intel Xeon).", "rev-vdW-DF2 single point on a slab in our DFT code, with a search for lower electronic states, 3 runs (64 to 74 atoms): 138 to 294 s each on 16 vCPUs (Intel Xeon).", "r²SCAN+rVV10 single point on a slab in our DFT code, with a search for lower electronic states, 2 runs (64 to 74 atoms): 232 to 241 s each on 16 vCPUs (AMD EPYC).", "optB88-vdW single point on a slab in our DFT code, with a search for lower electronic states, 2 runs (64 to 74 atoms): 176 to 277 s each on 16 vCPUs (AMD EPYC, Intel Xeon).", "RPBE single point on a slab in our DFT code, with a search for lower electronic states, 2 runs (64 to 74 atoms): 124 to 211 s each on 16 vCPUs (AMD EPYC).", "searches for saddles and their ends with a learned potential, and not DFT (74 atoms): 11 s on one shared H100.", "rev-vdW-DF2 force constants of an adsorbate by finite differences in our DFT code, 2 runs (74 atoms): 563 to 4,203 s each on 16 vCPUs (AMD EPYC, Intel Xeon)."]}